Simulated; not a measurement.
{"formula": "SrCu2GeS4", "space_group": "P3_221", "property": "point defect", "of": {"defect": "Li on Sr's site"}, "method": {"name": "HSE06 supercell at one k-point, with the atoms held where r²SCAN left them after a search in PBEsol, and corrected for its size", "program": "VASP 6.6.1, with our DFT code for the band gap and the permittivities, and pydefect 0.10.1 for the correction", "known_error": "Only two deep acceptors' levels were checked, which were 0.06 and 0.13 eV deeper than measured."}, "notes": ["Charges from +1 to −1 were calculated, in a supercell of 72 atoms whose images lie 10.6 Å apart. There, at one mean-value k-point, away from Γ, VASP relaxed nine defect structures with PBEsol, and then, with r²SCAN, the best at each charge that the defect held. A relaxation stops, often at its first step in the second functional, once it is predicted to gain under 4 meV more in the first or 8 meV in the second, and that gain is counted. One that runs out of steps may have up to 50 meV left. The size correction (after Kumagai and Oba) uses a static permittivity of 10.7 to 11.0 by axis.", "Only the nearest neighbours are listed, so longer bonds may be left out.", "The remaining notes are on the crystal's structure and ground state.", "r²SCAN puts Cu's and Ag's filled d levels too high, so such a compound's gap is typically 0.6 to 1.1 eV too narrow, and can close."], "caution": "Some of these results are doubtful; see the notes after them.", "values": {"host_band_gap_eV": 2.39, "stable_charges": [0, -1], "transition_levels": [{"charges": "0/-1", "above_valence_band_eV": null, "below_conduction_band_eV": null}]}, "structure": {"cell": {"a": 6.138, "c": 15.208}, "sites": [["Sr", "3a", 0.4454, 0, "2/3"], ["Cu", "6c", 0.0752, 0.4237, 0.5782], ["Ge", "3b", 0.2854, 0, "1/6"], ["S", "6c", 0.0371, 0.5277, 0.948], ["S", "6c", 0.1022, 0.7674, 0.5022]], "relaxed_in": "r²SCAN", "starting_structure": "a measured one from the Crystallography Open Database"}, "ground_state": {"method": "r²SCAN", "program": "our DFT code", "energy_above_hull_meV_per_atom": 0, "magnetic_order": "none"}, "notes_on_the_results": {"notes": ["VASP then ran HSE06 on two of the defect's structures and on the perfect cell, with the atoms held. Those are the states that were stable in r²SCAN or might become so, and the hybrid hasn't tested any other charge. The valence-band top is the perfect cell's highest level, moved by r²SCAN's step from its k-point to the true top, and the gap of 2.4 eV is HSE06's by our DFT code.", "A carrier is widely spread in the hybrid. In so small a cell its exchange with itself and the size correction then make its level too deep, so that isn't settled. In our tests such acceptors came out 0.15 to 0.35 eV deeper than measured.", "As the Fermi level rises through the gap, the defect's charge goes from 0 to −1. (0/−1) isn't settled, and came out 0.10 eV above the valence-band top and 2.29 eV below the conduction-band bottom. No positive state was found to be stable in the gap.", "Counting from the valence-band top, the study from r²SCAN's energies, in the same gap, has (0/−1) shallow, about 0.081 eV from the valence-band top by a hydrogen-like model.", "At a charge of −1, it has 4 S at 2.69 to 3.00 Å and 6 Cu at 3.17 to 3.91 Å, where Sr had 8 S at 3.11 to 3.20 Å and 6 Cu at 3.38 to 3.76 Å (of which 4 S are now 3.47 to 3.63 Å away), and lies 0.8 Å off the site. At a charge of 0, with one unpaired electron and 40% of the atoms' spin on six Cu and one S, it has 4 S at 2.68 to 3.05 Å and 5 Cu at 3.12 to 3.91 Å, where Sr had 8 S at 3.11 to 3.20 Å and 6 Cu at 3.38 to 3.76 Å (of which 1 Cu is now 3.60 Å away and 4 S are now 3.45 to 3.71 Å away), and lies 0.8 Å off the site.", "At a charge of 0 a carrier has a wide orbital, which in so small a cell gains up to 0.09 eV too much by exchange with itself, so it may be bound that much less.", "The remaining notes are on the crystal's structure and ground state.", "The crystal's relaxation began in space group P3_2 with 24 atoms in the primitive cell, and ended within 0.03 Å of the higher symmetry of space group P3_221.", "An estimate puts this formula's other structure higher. It rests on a stored DFT result in ABINIT's r²SCAN, shifted by a fit to the scale of our DFT code's r²SCAN. Only the shift depends on a structure that a learned potential relaxed."]}, "run_times": {"this_property": ["Our DFT code, r²SCAN single point, 2 runs (24 atoms): 23 s (72 k-points) and 28 s (32 k-points) on 4 vCPUs.", "Our DFT code, HSE06 single point with band energies (24 atoms, 32 k-points, bands at 4 k-points): 4.4 min on 16 vCPUs (AMD EPYC).", "Our DFT code, r²SCAN single point with band energies (24 atoms, 50 k-points, bands at 4 k-points): 16 s on 16 vCPUs (AMD EPYC).", "Our DFT code, r²SCAN DFPT Γ-point phonons, permittivity and Born charges with their ground state (24 atoms, 36 k-points, further k-points of its own for the field's response): 4.0 min on 16 vCPUs (Intel Xeon).", "pydefect, finite-size charge corrections, 8 runs: 2 to 3 s each on 4 vCPUs, summing to 17 s.", "Its runs, timed or not, include those on the perfect crystal, and the semilocal search for the defect's structures."]}}